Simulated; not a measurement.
{"formula": "Ca3GeO", "space_group": "Pm-3m", "property": "refractive index and optical absorption", "method": {"name": "r²SCAN by independent particles, moved to HSE06's gap, without excitons, local fields, phonons or spin–orbit coupling", "program": "dft", "known_error": "In our tests on 54 crystals with direct gaps over 1.2 eV, it missed the refractive index measured below the gap by 3% on average, while Abbe numbers were about a quarter too high, and absorption near the edge was often only half the measured."}, "notes": ["The remaining notes are on the crystal's structure and ground state.", "A measured crystal that otherwise matches it is reported with a distortion to a lower symmetry, which the calculated one lacks."], "caution": "Some of these results are doubtful; see the notes after them.", "values": {"refractive_index_at_long_wavelengths": 3.75, "electronic_permittivity": 14.1, "refractive_index_at_589_nm": 3.28, "abbe_number": null, "onset_of_direct_absorption_at_1_per_μm_eV": 0.48, "onset_above_band_gap_eV": 0.0, "onset_of_direct_absorption_at_10_per_μm_eV": 1.2, "direct_absorption_at_589_nm_per_μm": 26, "efficiency_of_an_ideal_solar_cell_0.5_μm_thick_by_direct_absorption_percent": 14.0}, "structure": {"cell": {"a": 4.704}, "sites": [["Ca", "3c", 0, 0.5, 0.5], ["Ge", "1a", 0, 0, 0], ["O", "1b", 0.5, 0.5, 0.5]], "relaxed_in": "r²SCAN", "starting_structure": "a calculated one from the Materials Project"}, "measured": ["The measured optical gap is 0.8 eV, from a Tauc plot for a direct gap, at room temperature, by diffuse reflectance, on a pressed powder, for the crystal whose published structure has space group Imma (Ohashi et al., 2020).", "A measured optical gap includes the effect of vibrations, which usually narrow it, by as much as 1 eV in the widest gaps. The exciton's binding lowers it too, and only some calculations include that. It can lie above a calculated one where the gap is indirect or forbidden, or where it is read from a Tauc plot, which depends on the kind of transition that is assumed."], "ground_state": {"method": "r²SCAN", "program": "dft", "energy_above_hull_meV_per_atom": 0, "magnetic_order": "none"}, "notes_on_the_results": {"notes": ["Every transition is moved up by 0.25 eV, which makes the least direct gap 0.48 eV, as in HSE06. That is also its band gap.", "The transition across r²SCAN's least direct gap, at Γ, is allowed: its Kane energy 2|p|²/m is 4.2 eV, as a mean over polarisations. Several states lie at each end, and the Kane energy is summed over those at one end.", "Up to 7 eV, the mean ε₂, smoothed, has peaks of 9.3 at 2.6 eV, 14 at 3.7 eV and 9.6 at 4.6 eV.", "Light of 589 nm lies above the direct gap, so the index there is the real part of a complex one, which we haven't tested and which can change fast with the wavelength. The index doesn't rise from 656 nm to 486, where it is 3.35 and 3.20, so it has no Abbe number.", "Sunlight (AM1.5G) offers 66.8 mA/cm² above the band gap of 0.48 eV, of which a film 500 nm thick on a mirror, with no reflection at its front, absorbs 66.6. With only the radiative loss of a perfect absorber with that gap, a film's efficiency would be 14.0%. That is as uncertain as the absorption near the edge.", "The shift exceeds the gap that it corrects, so the strength of the absorption near the edge is uncertain.", "The onsets share the error of HSE06's gap. In our tests on 27 semiconductors to which it gave under 1 eV, HSE06 missed the measured gap by 0.2 eV on average.", "The remaining notes are on the crystal's structure and ground state.", "In r²SCAN, a gap as narrow as this crystal's is often half the real one, or less."]}, "run_times": {"this_property": ["HSE06 single point (5 atoms, 128 k-points): 9 s on 16 vCPUs (Intel Xeon).", "HSE06 single point with band energies (5 atoms, 128 k-points, bands at 2 k-points): 15 s on 16 vCPUs (AMD EPYC).", "r²SCAN single point with independent-particle optics, 2 runs (5 atoms, 500 k-points): 4 s (1 k-point for the optics, 22 empty bands) and 74 s (36 empty bands) on 4 vCPUs (AMD EPYC).", "Together these used 12 vCPU-minutes."]}}